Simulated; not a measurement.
{"formula": "AlTi4N3", "space_group": "P6_3/mmc", "property": "the optical frequencies, with the atoms that move in each", "method": {"name": "lattice dynamics at Γ, starting from the crystal as relaxed in rVV10", "program": "VASP 6.6.1", "run_in": "rVV10", "as_run": ["VASP calculated the vibrations at Γ from displacements in rVV10, for the relaxed crystal."], "in_general": "The harmonic frequencies at the zone centre of the primitive cell are calculated in the ground state's own method and magnetic order, for a metal or an insulator. They leave out the longitudinal shift, anharmonicity and the rest of the zone, so they can't show that a crystal is stable. Against 15 or more crystals' measurements, r²SCAN's and HSE06's highest frequency was typically 2 or 3% off, more if soft. Our DFT code gives the force constants, or VASP the forces on displaced atoms, from which our own scripts take them. The scripts impose the crystal's symmetry and the acoustic sum rule, and find the modes."}, "notes": ["VASP calculated the vibrations at Γ from displacements in rVV10, for the relaxed crystal."], "values": {"lowest_optical_vibration_at_Γ_in_cm⁻¹": 68, "highest_vibration_at_Γ_without_the_longitudinal_shift_in_cm⁻¹": 587}, "structure": {"cell": {"a": 3.008, "c": 23.541}, "sites": [["Al", "2c", "1/3", "2/3", 0.25], ["Ti", "4e", 0, 0, 0.155], ["Ti", "4f", "1/3", "2/3", 0.054], ["N", "2a", 0, 0, 0], ["N", "4f", "1/3", "2/3", 0.6058]], "relaxed_in": "rVV10", "starting_structure": "a measured one from the Crystallography Open Database"}, "notes_on_the_results": {"notes": ["Optical vibrations at Γ in cm⁻¹, each with the element that has the largest share of its kinetic energy: 68 (×2, 81% Ti), 94 (×2, 63% Ti), 103 (81% Ti), 137 (×2, 88% Ti), 151 (66% Ti), 156 (×2, 60% Al), 180 (×2, 61% Al), 202 (×2, 97% Ti), 209 (×2, 69% Ti), 219 (89% Ti), 222 (×2, 100% Ti), 223 (×2, 89% Ti), 271 (50% Ti), 330 (56% Al), 335 (96% Ti), 374 (54% Ti), 387 (100% Ti), 399 (81% Ti), 478 (×2, 89% N), 478 (×2, 89% N), 532 (83% N), 533 (83% N), 543 (88% N), 547 (88% N), 553 (×2, 89% N), 554 (×2, 89% N), 564 (×2, 88% N), 565 (×2, 88% N), 579 (95% N), 587 (95% N).", "Each element's frequency in cm⁻¹, if one of its atoms moved in every primitive cell, all in step, with the other atoms held, as a root mean square over sites and directions: Al 225, Ti 260 and N 511. That leaves out the forces between an atom and its own copies, the nearest 3.0 Å away, so an atom that moved alone could be far faster. The root mean square of all the frequencies at Γ, with the three acoustic ones as zero, is 371 cm⁻¹."]}, "run_times": {"this_calculation": ["VASP, rVV10 forces in one displaced cell for Γ phonons, 12 runs (16 atoms, 768 k-points): 7.5 to 21 min each on 16 vCPUs, summing to 3.2 h."]}}